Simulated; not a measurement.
{"defect": "interstitial O", "place": "7.0 Å into the Si₀.₅Ge₀.₅ from interface 2, strained Si₀.₅Ge₀.₅(001) under SiO₂", "stack": "SiO₂ on strained Si₀.₅Ge₀.₅(001)", "series": ["interstitial O in a stack of SiO₂ on strained Si₀.₅Ge₀.₅(001), by its depth at interface 2, strained Si₀.₅Ge₀.₅(001) under SiO₂"], "model": "The clean cell has 208 atoms and is 10.9 × 10.9 Å in the plane. It repeats 18 Å of Si₀.₅Ge₀.₅ and 12 Å of amorphous SiO₂, with no vacuum. In the plane the Si₀.₅Ge₀.₅ has r²SCAN's lattice constant of Si (a = 5.444 Å). The alloy is ordered, but its atoms that bond to the film's anions are all Si, and so are those that bear H. Its band edges are those of a 16-atom cell, which in r²SCAN lay within 0.06 eV (about 10% of the gap) of the mean of six random 64-atom ones. The film is one small, fully bonded network of about 2.2 g/cm³, which stands in for the glass. The channel's atoms with one, two and three bonds to O number 2, 5 and 2 at interface 1, and 2, 5 and 0 at interface 2. The cell has the bonds of a model of SiO₂ on Si(001). That is one of 48 networks that were annealed by switching bonds under a model of springs, with six H atoms on chosen sorts of site. The learned potential PET-MAD relaxed the lowest, and r²SCAN chose among eight for a low energy, a clean gap, a small field in the channel and a usual density. The cell was aged until 47 anneals and pushes with PET-MAD proposed nothing that r²SCAN put 0.01 eV lower. r²SCAN then relaxed its atoms and its period. A real interface has many local structures, and this is only one. The disorder of so small a cell leaves a built-in field of about 0.5 V/nm in the film, in HSE06, which shifts its levels with depth.", "method": "Plane-wave PAW DFT in our DFT code, with waves that fade out about a cutoff of 510 eV and end at 561, the one k-point (¼, ¼, ¼) and 0.01 eV of Gaussian smearing. The meta-GGA r²SCAN and the screened hybrid HSE06 each relaxed all the atoms, at a fixed lattice. The learned potential PET-MAD, which knows no charge, relaxed 68 starts near this site and proposed 32 forms. Rough neutral single points, and then the relaxed states' orbitals, suggested which charges could be stable with the Fermi level between about -0.2 and 1.2 eV on HSE06's scale below. No charge past ±4 was tried, nor past ±2 in a cell that differs from the clean one only by an O atom or an added H. r²SCAN relaxed the likeliest forms, and some that were built by rule, with the charge +1, 0 or −2. In each charge that it held, it also relaxed any new form among the lowest two that another learned potential found from those forms and 32 or more distortions. That search had two rounds, whose starts and forms are counted together, repeats included. The second had more and other distortions, and handed up to twice as many forms to r²SCAN. HSE06 relaxed the lowest of them and further starts, with the charge +1 or 0. Each charge's lowest state was then solved again, in every functional, with a free spin and a search for lower electronic states. A charge counts only if it stays at the defect. Its periodic images are removed by this study's own solution of Komsa and Pasquarello's model, with a Gaussian charge and a fitted dipole between layers of calculated permittivity, lined up at the far atoms. As a check, HSE06 relaxed each state again in a cell of twice the area, without that search. A layer's band edges are calculated apart, in the same functional on a k-mesh, and lined up by the potential at its inner atoms. They are the bulk material's, and lack a thin layer's confinement, though a monolayer's are those of the lone sheet. A crystal's have r²SCAN's shift from spin–orbit coupling, which nothing else has, and a glass's lie in the tails of its bands. No energy has vibrations or temperature.", "known_errors": "Against 10 measured levels of dangling bonds at Si and SiC under SiO₂, HSE06 was 0.58 eV off on average (28% of the gap). That failed our check, as it did no better between like cases than predicting no change. On Si its +1/0 levels were on average 0.31 eV too low (28%), and its 0/−1 levels 0.13 eV too high (12%). On SiC those of a C adatom over a second-layer C, which may not be the measured centre, were 2.01 eV too high (62%). Against 46 measured levels of main-group defects in bulk crystals, placed in the middle of such stacks' channels, HSE06 gave a value for 43, and was 0.13 eV off on average (7% of the gap). That missed our marks, but beat predicting no change between like cases. Against 24 measured levels of transition metals placed likewise, HSE06 was 0.18 eV off on average (13% of the gap). That passed our check. Against 9 measured levels in insulators, which are less surely assigned, HSE06 gave a value for 7, and was 0.54 eV off on average (8% of the insulator's calculated gap), mostly too low. That missed our marks, but beat predicting no change between like cases. Against 36 measured valence offsets at insulators, HSE06 was 0.73 eV off on average (36% of their size), mostly too low. That missed our marks, but beat predicting no change between like cases. HSE06's isotropic hyperfine couplings were a median of 22% from 9 measured ones. That missed our marks, but beat predicting no change between like cases. This stack's HSE06 barrier for electrons from Si₀.₅Ge₀.₅ into amorphous SiO₂, as a mean over its interfaces, is 0.70 eV (23%) under one laboratory's measurement. A 4×4 k-mesh moved r²SCAN's formation energies of seven defects by up to 0.03 eV (about 1%) in a stack on Si that is 12 Å wide, and a Si vacancy's by 0.18 eV (about 5%) in one of 11 Å. The search for forms had one round unless the method says two, and it can miss a lower one, above all in a glass. After one round, a harder search put some charge over 0.1 eV lower in r²SCAN in 18 of 70 random defects, by 0.55 eV on average (19% of those formation energies) and up to 1.3. After two, a third round did so in 8 of 50 others, by 0.47 eV on average (23% of those formation energies) and up to 1.0. A state with fewer than two unpaired electrons had our DFT code's light search for lower electronic states, and its standard one lowered none of 180 such states. In 139 defects, VASP's r²SCAN levels on the same structures differed by 0.02 eV on average (0.8% of the first layer's HSE06 gap).", "notes": ["A cell of twice the area moves HSE06's energy of charge 0 by +0.20 eV, so the values aren't converged to better than that.", "None of the other charges that were tried gave HSE06 a deep level in that range. This cell can't show a shallow level."], "conventions": "Edges, levels and orbitals count from each functional's own valence edge of Si₀.₅Ge₀.₅, where that layer comes nearest to the defect. A formation energy has the Fermi level there, and exchanges atoms with O₂ molecules. Atoms keep their numbers in the clean stack. The near atoms' places count from the defect's centre, with z across the layers. Each is at its periodic image nearest that, so a bond may cross the cell's edge. An IAO charge is an atom's charge in our DFT code's intrinsic atomic orbitals.", "band_edges_eV": {"HSE06": {"Si₀.₅Ge₀.₅": {"valence": 0.0, "conduction": 0.74}, "amorphous SiO₂": {"valence": -4.7, "conduction": 2.78}}, "HISS": {"Si₀.₅Ge₀.₅": {"valence": 0.0, "conduction": 0.98}, "amorphous SiO₂": {"valence": -5.23, "conduction": 3.31}}, "TASK": {"Si₀.₅Ge₀.₅": {"valence": 0.0, "conduction": 0.72}, "amorphous SiO₂": {"valence": -4.45, "conduction": 4.04}}, "r²SCAN": {"Si₀.₅Ge₀.₅": {"valence": 0.0, "conduction": 0.42}, "amorphous SiO₂": {"valence": -4.06, "conduction": 2.3}}, "G₀W₀ from HSE06, in the bulk crystal, on HSE06's scale, with no like correction to the defect's levels": {"known_error": "G₀W₀'s edges aren't shown to be better than the hybrids'. It has no vertex terms or vibrations, its gap of Si is 1.41 eV, or 26% over the 1.12 measured at room temperature, and a start from r²SCAN made seven crystals' gaps 6 to 15% narrower.", "Si₀.₅Ge₀.₅": {"valence": -0.55, "conduction": 0.43}}}, "lowest held charges as the Fermi level rises through the gap of Si₀.₅Ge₀.₅": {"HSE06": ["0"], "HISS": ["0"], "TASK": ["0"], "r²SCAN": ["0"]}, "charge_states": [{"charge": "0", "formation_energy_eV": {"HSE06": -2.86, "HISS": -3.1, "r²SCAN": -3.06}, "in_HSE06": {"net_spin_moment_mu_B": 0, "atoms": [{"atom": "O209", "bonds_angstrom": {"Si36": 1.616, "Si42": 1.618}, "bond_angles_degrees": [156.2], "iao_charge": -0.91}, {"atom": "Si36", "bonds_angstrom": {"O209": 1.616, "Si28": 2.331, "Ge29": 2.351, "Ge47": 2.359}, "bond_angles_degrees": [98.3, 98.9, 112.3, 112.6, 112.8, 119.9], "iao_charge": 0.6, "iao_charge_in_the_clean_stack": 0.05}, {"atom": "Si42", "bonds_angstrom": {"O209": 1.618, "Si51": 2.324, "Ge33": 2.348, "Ge50": 2.354}, "bond_angles_degrees": [94.9, 102.1, 111.6, 113.0, 113.6, 119.7], "iao_charge": 0.6, "iao_charge_in_the_clean_stack": 0.05}], "new_bonds_angstrom": {"Si36–O209": 1.62, "Si42–O209": 1.62}, "broken_bonds_angstrom": {"Si36–Si42": 3.16}, "largest_move_of_a_host_atom_angstrom": {"within 5 Å": 0.41, "beyond": 0.17}, "included_correction_for_periodic_images_eV": 0.0, "near_atoms_angstrom": {"O209": [0.0, 0.0, 0.0], "Si36": [1.1, -0.65, -0.99], "Si42": [-0.69, 1.16, 0.89], "Si51": [-1.91, -0.31, 2.21], "Si28": [-0.33, -1.86, -2.37], "Ge47": [2.41, -1.76, 0.62], "Ge33": [-1.78, 2.45, -0.73], "Ge29": [2.33, 0.98, -2.17], "Ge50": [0.88, 2.43, 2.11], "Ge35": [-1.67, -3.06, -0.77], "Ge43": [-3.11, -1.7, 0.67], "Ge52": [0.91, -3.04, 2.07], "Ge25": [-3.08, 0.89, -2.03], "Si60": [-0.45, -1.64, 3.48], "Si19": [-1.73, -0.38, -3.54], "Si55": [3.67, -0.34, 2.06], "Ge61": [2.25, 1.01, 3.47]}}, "change of HSE06's formation energy in a cell of twice the area, eV": 0.2, "higher_forms_without_the_electronic_search": {"r²SCAN": [{"eV_higher": 0.04, "net_spin_moment_mu_B": 0, "new_bonds_angstrom": {"Si51–O209": 1.62, "Si60–O209": 1.61}, "broken_bonds_angstrom": {"Si51–Si60": 3.19}}, {"net_spin_moment_mu_B": 0, "new_bonds_angstrom": {"Si42–O209": 1.62, "Si51–O209": 1.62}, "broken_bonds_angstrom": {"Si42–Si51": 3.15}}, {"eV_higher": 0.95, "net_spin_moment_mu_B": 0, "new_bonds_angstrom": {"Ge35–O209": 1.78, "Si44–O209": 1.61}, "broken_bonds_angstrom": {"Ge35–Si44": 3.24}}, {"net_spin_moment_mu_B": 0, "new_bonds_angstrom": {"Si42–O209": 1.61, "Ge50–O209": 1.79}, "broken_bonds_angstrom": {"Si42–Ge50": 3.19}}, {"net_spin_moment_mu_B": 0, "new_bonds_angstrom": {"Ge43–O209": 1.79, "Si51–O209": 1.61}, "broken_bonds_angstrom": {"Ge43–Si51": 3.22}}]}}], "to_add_to_HSE06's_formation_energies_eV": {"with O from amorphous SiO₂ that is in equilibrium with the element Si": 4.29}, "charges_tried_and_not_held": {"HSE06": {"+1": "a hole lay in the stack's own filled states, wholly or in part"}, "r²SCAN": {"+1": "a hole lay in the stack's own filled states, wholly or in part"}}, "agreement_of_the_functionals": {"formation_energies_of_one_sign": "1 of 1"}, "run_times": ["r²SCAN relaxation in our DFT code (208 atoms): 57 s on 16 vCPUs (AMD EPYC).", "search of the defect's forms with the learned potential PET-MAD, 2 runs (209 atoms): 287 to 328 s each on 16 vCPUs (AMD EPYC).", "r²SCAN single point with a search for lower states in our DFT code (208 atoms): 113 s on 16 vCPUs (AMD EPYC).", "r²SCAN rough single points on the proposed forms in our DFT code, 4 runs (209 atoms): 106 to 108 s each on 16 vCPUs (AMD EPYC 9755).", "r²SCAN relaxation in our DFT code, 15 runs (208 to 209 atoms): 11 to 23 s each on one H100.", "relaxations with a learned potential, and not DFT, 2 runs (209 atoms): 5 to 9 s each on one shared H100.", "r²SCAN single point with a search for lower states in our DFT code (209 atoms): 11 s on one H100.", "HSE06 relaxation in our DFT code (208 atoms): 292 s on 16 vCPUs (AMD EPYC).", "HSE06 single point with a search for lower states in our DFT code (208 atoms): 31 s on one H200.", "HSE06 relaxation in our DFT code, 3 runs (209 to 417 atoms): 16 to 50 s each on one H100.", "HSE06 single point with a search for lower states in our DFT code (209 atoms): 36 s on one H100.", "HISS single point with a search for lower states in our DFT code, 2 runs (208 to 209 atoms): 51 to 64 s each on one H100.", "TASK single point with a search for lower states in our DFT code (209 atoms): 18 s on one H100.", "TASK single point with a search for lower states in our DFT code (208 atoms): 99 s on 16 vCPUs (AMD EPYC).", "HSE06 relaxation in our DFT code (416 atoms): 37 s on one H200."]}